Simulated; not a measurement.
{"formula": "LaCeTaN4", "space_group": "Cmcm", "property": "effective masses", "method": {"name": "r²SCAN without spin–orbit coupling or phonons, as the bare bands' conductivity masses, averaged over each edge's carriers at 300 K", "program": "The DFT code and BoltzTraP2 26.3.1", "known_error": "We have no test on f bands, whose masses depend strongly on the functional."}, "notes": ["A carrier's mass is the harmonic mean over directions.", "The distance to the next band is the least at one k-point, among the states within 0.1 eV of the edge.", "Spin–orbit coupling on its heavy atoms can change the masses markedly.", "Values are capped at 50 mₑ. A heavier mass is only rough, and the interpolation's noise can make it far too light.", "Coordinates of k are in the reciprocal axes of the conventional cell.", "The remaining notes are on the crystal's structure and ground state.", "With spin–orbit coupling a gap in r²SCAN is usually too narrow, so it needn't be nearer the real one than the gap without."], "caution": "Some of these results are doubtful; see the notes after them.", "structure": {"cell": {"a": 5.704, "b": 12.533, "c": 5.727}, "sites": [["La", "4c", 0, 0.1086, 0.25], ["Ce", "4c", 0, 0.3976, 0.25], ["Ta", "4c", 0, 0.7625, 0.25], ["N", "4c", 0, 0.5644, 0.25], ["N", "4c", 0, 0.9182, 0.25], ["N", "8d", 0.25, 0.25, 0]], "relaxed_in": "r²SCAN", "starting_structure": "a calculated one from the Alexandria database"}, "values": {"electron_mass_mₑ": 0.37, "electron_masses_by_direction_mₑ": {"along a": 0.24, "along c": 0.25, "along b": "over 50"}, "electron_density_of_states_mass_mₑ": 1.1, "effective_density_of_conduction_states_at_300_K_per_cm3": 3e+19, "conduction_bottom_at": "zone-boundary point k = (0, 1, 0)", "distance_to_the_next_conduction_band_eV": 0.13, "hole_mass_mₑ": 0.73, "hole_masses_by_direction_mₑ": {"along a": 0.57, "along b": 0.65, "along c": 1.2}, "hole_density_of_states_mass_mₑ": 2.3, "effective_density_of_valence_states_at_300_K_per_cm3": 8.6e+19, "valence_top_at": "zone-boundary point k = (0, 1, 0)", "distance_to_the_next_valence_band_eV": 0.02}, "ground_state": {"method": "r²SCAN", "program": "dft", "energy_above_hull_meV_per_atom": 40, "magnetic_order": "none"}, "notes_on_the_results": {"notes": ["Electrons, whose edge lies at the zone-boundary point k = (0, 1, 0): 0.24 mₑ along a, 0.25 along c and 160 along b, with a harmonic mean of 0.37. Their density-of-states mass, with all bands and valleys, is 1.12 mₑ. At the edge's own wavevector, the next band lies 0.23 eV higher. Among the states within 0.1 eV of the edge, that vertical distance falls to about 0.13 eV.", "The gap of these bands, 0.55 eV, is well under HSE06's with spin–orbit coupling, 1.07, so a light band's mass is probably too light.", "The conduction band may be cerium's 4f, which r²SCAN misplaces.", "The remaining notes are on the crystal's structure and ground state.", "At its size, the gap in r²SCAN is typically 20 to 40% too narrow, by our tests, and can be under half the real one."]}, "run_times": {"this_property": ["r²SCAN single point with band energies, 6 runs (14 atoms, 120 k-points): from 7 s (bands at 251 k-points) to 22 s (bands at 250 k-points) on 16 vCPUs, summing to 73 s.", "BoltzTraP2, band interpolation and Boltzmann transport (14 atoms, 13 bands, 809 irreducible k-points): 39 s on 4 vCPUs (Intel Xeon).", "Together these used 22 vCPU-minutes."]}}